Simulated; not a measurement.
{"formula": "Cu2Ga2TeS3", "space_group": "C2", "property": "point defect", "of": {"defect": "N on S's site", "site": ["S", "2b", 0, 0.78, 0.5]}, "method": {"name": "r²SCAN supercell at one k-point, searched from several starting structures in PBEsol, corrected for its size, and set against HSE06's band edges", "program": "VASP 6.6.1, with our DFT code for the band edges and the permittivity, and pydefect 0.10.1 for the correction", "known_error": "Twenty-four acceptors' levels were 0.26 eV from measured ones on average, and mostly too deep; formation energies were 0.5 eV off for Schottky and Frenkel pairs, nearly all in halides, and a like calculation of neutral oxygen vacancies was 0.8 eV off."}, "notes": ["Charges from +1 to −1 were calculated, in a supercell of 48 atoms whose images lie 10.3 Å apart. There, at one mean-value k-point, away from Γ, VASP relaxed eleven defect structures with PBEsol, and then, with r²SCAN, the best at each charge that the defect held. A relaxation stops, often at its first step in the second functional, once it is predicted to gain under 4 meV more in the first or 8 meV in the second, and that gain is counted. One that runs out of steps may have up to 50 meV left. The size correction (after Kumagai and Oba) uses a static permittivity of 10.7 to 11.6 by axis. Of two sites it is on the one that is lowest at a charge of −1, by 0.15 eV in PBEsol. Its other charges were started only there, and on another site its levels may differ.", "N₂ is taken as no richer than at 1000 K and 1 bar, and all else is at 0 K.", "Only the nearest neighbours are listed, so longer bonds may be left out.", "The remaining notes are on the crystal's structure and ground state.", "r²SCAN puts Cu's and Ag's filled d levels too high, so such a compound's gap is typically 0.6 to 1.1 eV too narrow, and can close."], "caution": "Some of these results are doubtful; see the notes after them.", "values": {"host_band_gap_eV": 1.77, "stable_charges": [0, -1], "transition_levels": [{"charges": "0/-1", "above_valence_band_eV": 0.05, "below_conduction_band_eV": 1.72, "kind": "shallow acceptor"}], "formation_energy_with_fermi_level_at_valence_band_top_eV": {"0": 2.51, "-1": 2.56}, "formation_energy_with_fermi_level_in_mid_gap_eV": 1.68, "growth_for_these_energies": {"favours_the_defect": "most", "chemical_potentials_from_elements_at_0_K_eV": {"N": -1.03, "S": -1.22}, "in_equilibrium_with": ["the phases into which the crystal would decompose, in its place", "N₂ gas at 1000 K and 1 bar", "solid CuGaS₂ from the Materials Project", "solid CuGaTe₂ from the Materials Project", "solid Cu₅Ga (structure by analogy)", "solid GaTe from the Materials Project"]}}, "structure": {"cell": {"a": 12.141, "b": 5.484, "c": 5.513, "beta": 116.31}, "sites": [["Cu", "4c", 0.1382, 0, 0.8629], ["Ga", "4c", 0.1301, 0.5417, 0.3961], ["Te", "2a", 0, 0.2593, 0], ["S", "2b", 0, 0.78, 0.5], ["S", "4c", 0.25, 0.2769, 0.746]], "relaxed_in": "r²SCAN", "starting_structure": "a calculated one from the Open Quantum Materials Database"}, "ground_state": {"method": "r²SCAN", "program": "our DFT code", "energy_above_hull_meV_per_atom": 42, "magnetic_order": "none"}, "notes_on_the_results": {"notes": ["Aligned by the mean electrostatic potential, HSE06's valence-band top lies 0.63 eV below r²SCAN's, and its conduction-band bottom 0.16 eV above r²SCAN's, whose gap is 0.98 eV with the supercell's settings. These values leave out spin–orbit coupling, which narrows the ground state's gap by 0.02 eV. Unless it is said below, a deep level stays put while those edges move, so its depth changes by that edge's shift.", "The level (0/−1) is shallow: no deeper state of its hole was found by a search that began in PBEsol, and a hydrogen-like model with a calculated band mass of 0.49 free-electron masses binds it by roughly 0.054 eV.", "At a charge of −1, it has 2 Ga at 1.90 Å and 2 Cu at 2.00 Å, where S had 2 Cu at 2.30 Å and 2 Ga at 2.31 Å.", "These energies put the crystal 42 meV per atom above its competing phases of other formulas, so it is taken as level with them, which narrows the chemical potentials' range or fixes them.", "With the Fermi level at the valence-band top, the formation energy is 5.48 eV at a charge of +1. By these runs that charge is never stable, and in a larger cell the defect may not keep it."]}, "run_times": {"this_property": ["Our DFT code, r²SCAN single point (8 atoms, 60 k-points): 8 s on 4 vCPUs (AMD EPYC).", "Our DFT code, HSE06 single point with band energies (8 atoms, 5×5×5 k-mesh, bands at 3 k-points): 2.5 min on 16 vCPUs (AMD EPYC).", "Our DFT code, r²SCAN single point with band energies (8 atoms, 128 k-points, bands at 4 k-points): 13 s on 4 vCPUs (AMD EPYC).", "Our DFT code, r²SCAN DFPT Γ-point phonons, permittivity and Born charges with their ground state (8 atoms, 128 k-points, 432-point k-mesh for the density and further k-points of its own for the field's response): 2.4 min on 16 vCPUs (AMD EPYC).", "pydefect, finite-size charge corrections, 10 runs: 2 to 3 s each on 4 vCPUs (AMD EPYC), summing to 21 s.", "Its runs, timed or not, include those on the perfect crystal, and any on an element, but not those behind its hull of competing phases."]}}